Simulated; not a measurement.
{"subject": "AlP with Si on 3.12% of the Al sites (7.6×10²⁰ cm⁻³)", "series": ["Dopants on 3.12% of the Al sites of AlP (7.6×10²⁰ cm⁻³)", "Si on Al in AlP"], "host": {"name": "AlP", "space_group": "F-43m", "conventional_vectors_ang": {"a": [5.478, 0.0, 0.0], "b": [0.0, 5.478, 0.0], "c": [0.0, 0.0, 5.478]}, "about": "Its lattice was relaxed beforehand in our DFT code, with r²SCAN.", "conduction_edge_at": "X", "valence_edge_at": "Γ"}, "cell": {"about": "One neutral dopant in a periodic cell with the undoped lattice, so the dopants form an ordered array, all of them substitutional, with no pairs, clusters or compensating defects. It doesn't show whether so much can be dissolved, or how much of it would be active in a real sample. In particular, one neutral dopant can't form a negative DX centre by taking another's electron.", "formula": "Al31P32Si", "nearest_dopants_apart_ang": 11.0, "vectors_ang": [[10.957, 0.0, 0.0], [0.0, 10.957, 0.0], [0.0, 0.0, 10.957]]}, "structure": {"method": "r²SCAN in VASP 6.6.1 (our patched build), on a k-mesh of 3×3×3, through Γ, with our own optimiser. PBEsol first relaxed 6 starts with no symmetry in a cell of 64 atoms: the dopant on its site, with its neighbours moved out or in, with a bond broken in either of two ways, and shaken. r²SCAN then relaxed the lowest few there, each with the symmetry that it nearly had, and the best once more with no symmetry and a bond stretched. A form with less symmetry is taken only if it's lower by about 0.03 eV. In r²SCAN, a dopant whose valence differs from the replaced atom's began with a moment, and unless one is given lost it, or was lower without it. A hybrid's own relaxation, which wasn't run, might trap a carrier that this leaves free.", "site": "Al site, beside 4 P", "point_group": "-43m", "keeps_the_site's_symmetry": true, "dopant's_move_ang": 0.0, "bonds_ang": ["P 2.295", "P 2.295", "P 2.295", "P 2.295"], "the_replaced_atom's_bonds_ang": ["P 2.372", "P 2.372", "P 2.372", "P 2.372"], "atoms_near_the_dopant_ang": ["Si 0.000 0.000 0.000", "P 1.325 1.325 1.325", "P 1.325 -1.325 -1.325", "P -1.325 1.325 -1.325", "P -1.325 -1.325 1.325", "Al -0.024 2.737 2.737", "Al 0.024 2.737 -2.737", "Al 0.024 -2.737 2.737", "Al -0.024 -2.737 -2.737", "Al 2.737 -0.024 2.737", "Al 2.737 0.024 -2.737", "Al 2.737 2.737 -0.024", "Al 2.737 -2.737 0.024", "Al -2.737 0.024 2.737", "Al -2.737 -0.024 -2.737", "Al -2.737 2.737 0.024", "Al -2.737 -2.737 -0.024"]}, "lattice_strain": {"method": "r²SCAN in VASP 6.6.1 (our patched build): the doped cell's stress, less the undoped cell's and corrected for the plane waves' cutoff and the forces left on its atoms, over the host's stiffness. This is the strain that would free the cell, to first order, averaged over the dopant's orientations. It includes the free carriers' own effect. The bands below are at the undoped lattice, and the gap's further change is the undoped host's under this strain, in r²SCAN.", "known_error": "Against measured lattices, for 17 dopants in Si, Ge, diamond, GaAs, GaSb and two oxides, the median error in the strain over the dopants' density was 0.25 Å³, or 9%, with every sign right, which passed our check. In those oxides, Nb's in SrTiO₃ was 1% too large, and Sn's in In₂O₃ 37% too small. It has no layered host.", "mean_linear_strain_percent": -0.193, "linear_strain_over_the_dopants'_density_ang3": -2.53, "gap's_further_change_eV": -0.01}, "bands": {"method": "Each method is a self-consistent run in VASP 6.6.1 (our patched build) on the structure above, with a Gaussian smearing of 0.08 eV and no spin–orbit coupling. Our own script unfolds its orbitals by projecting them on the host's Bloch states. A doped cell's band edge is where most of the weight of the host's edge state has gone, so the dopant's own states may lie in the gap beyond it. Where the dopant splits degenerate states, an edge or valley is the mean of those that fold onto one k-point of the cell. Changes are from the same cell with no dopant, and an edge's own shift is against the mean potential at the cores of the host's atoms beyond the dopant's neighbours. A share on an atom is that of the weight within all the atoms' spheres. Carriers count as free where over half of their orbital (or 35%, if that gives a whole number of them) lies on the host's few states nearest the edge, or nearly all on its nearest dozen, and the edge itself holds some. Two filled orbitals that share one such state evenly count as one. The plane waves reach 330 eV, with the PAW files Al_GW, P_GW and Si_GW. The undoped host's Fermi surface for that many carriers comes from fine k-meshes of its primitive cell, in the same method, at 0 K, and gives the rigid bands' values. The unfolded band's shift and slope at 2 pairs of k-points then give the values with the dopant, and those with the same carriers in a uniform background in its place. Those points lie away from the array's Bragg planes, on HSE06's surface for the nearest of 0.5, 1, 2 or 3 carriers in the cell. An ordered array also slows an orbital just by mixing in the host's states that it folds nearby, as a random alloy wouldn't. So the slope is divided by that which the same mixture of up to 14 of the nearest would have in the rigid bands. The Fermi level and the edges keep the array's repulsion between those states, except among nearly level ones, whose mean is taken. The optical mass is ne²/ε₀ωp², with ωp unscreened, so a measured plasma edge lies lower by about √ε∞. It has no enhancement by phonons. None of these functionals has the carriers' dynamical screening, which narrows a real doped crystal's gap, and only the hybrid has part of their exchange.", "known_error": "The masses missed our check against measured plasma energies: for 10 pairs of host and dopant, HSE06's median error was 32%, and the meta-GGAs' 19 to 34%. In HSE06, Mo in In₂O₃ got no mass, and counts as a miss. P in Ge was within 1%, Sn in In₂O₃ about 10% too light, C in GaAs 45% too heavy, and Nb in SrTiO₃ 65% too light. Two labs' masses for Al in ZnO themselves differ by a factor of 1.8. The rise of the absorption edge, or of the Fermi level over the valence edge, missed our check: for 10 donors in oxides and GaN, HSE06's was always above the measured one, by a median of 0.24 eV, or 82%, and the meta-GGAs' by 0.23 to 0.29 eV. It had the right order in 39 of the 41 pairs of one lab's samples that differ by over 0.05 eV. The gap's narrowing by carriers missed our check: for Si in β-Ga₂O₃ and Zn in GaAs, HSE06 gave only about 12% of that inferred from measurements, and the meta-GGAs about 5%. In our tests on F in ZnO and Al in Si, a cutoff of 620 eV with finer grids moved the meta-GGAs' change of gap, Fermi level and mass by at most 1%. For Al in 54 atoms of Si, a finer k-mesh moved HSE06's by 3%, 1% and under 1%. The array's shape matters. For 147 dopants in two shapes of cell, scaled to one concentration, r²SCAN's change of gap differed by a median of 0.012 eV (28% of it), and for one in ten by over 0.04 eV, or more than its own size. Between two shapes of cell, for 120 donors and acceptors in r²SCAN, the dopant's effect on the Fermi level differed by a median of 0.006 eV (2% of its depth), and for one in ten by over 0.04 eV (9%). Its effect on the mass differed by under 4% of the mass for nine in ten.", "HSE06, a screened hybrid": {"k_mesh": "2×2×2, shifted off Γ", "spin": "It was run without spin.", "outcome": "Each dopant gives 1 free electron to the host's conduction band, or 7.6×10²⁰ cm⁻³.", "undoped_gap_eV": 2.285, "gap_change_eV": -0.043, "conduction_edge": {"shift_eV": -0.074, "weight_kept_percent": 98, "on_the_dopant_percent": 3.5}, "valence_edge": {"shift_eV": -0.031, "weight_kept_percent": 99, "on_the_dopant_percent": 0.3}, "free_electrons": {"with_the_dopant": {"fermi_level_above_the_conduction_edge_eV": 0.343, "fermi_level_above_the_valence_edge_eV": 2.586, "optical_mass_in_electron_masses": 0.419, "unscreened_plasma_energy_eV": 1.58}, "undoped_in_a_uniform_background": {"gap_change_eV": -0.039, "fermi_level_above_the_conduction_edge_eV": 0.369, "optical_mass_in_electron_masses": 0.402, "unscreened_plasma_energy_eV": 1.62}, "undoped_with_rigid_bands": {"fermi_level_above_the_conduction_edge_eV": 0.363, "optical_mass_in_electron_masses": 0.407, "unscreened_plasma_energy_eV": 1.6, "states_at_the_fermi_level_per_eV_cm3": 3.6e+21}}, "band_at_the_fermi_surface": {"slope_over_the_undoped_band's": 0.97, "at_each_pair_of_k_points": [0.97, 0.98], "with_only_the_seven_nearest_put_down_to_the_array": 0.97, "with_the_array's_own_slowing": 0.95, "weight_kept_percent": 94, "on_the_dopant_percent": 5.4, "mostly_in_its_shell": "p", "on_the_replaced_atom_when_undoped_percent": 1.7}}, "r²SCAN, a meta-GGA": {"k_mesh": "6×6×6, shifted off Γ", "spin": "It was run without spin.", "outcome": "Each dopant gives 1 free electron to the host's conduction band, or 7.6×10²⁰ cm⁻³.", "undoped_gap_eV": 1.933, "gap_change_eV": -0.025, "conduction_edge": {"shift_eV": -0.058, "weight_kept_percent": 98, "on_the_dopant_percent": 3.9}, "valence_edge": {"shift_eV": -0.032, "weight_kept_percent": 99, "on_the_dopant_percent": 0.3}, "free_electrons": {"with_the_dopant": {"fermi_level_above_the_conduction_edge_eV": 0.324, "fermi_level_above_the_valence_edge_eV": 2.232, "optical_mass_in_electron_masses": 0.441, "unscreened_plasma_energy_eV": 1.54}, "undoped_in_a_uniform_background": {"gap_change_eV": -0.011, "fermi_level_above_the_conduction_edge_eV": 0.353, "optical_mass_in_electron_masses": 0.42, "unscreened_plasma_energy_eV": 1.58}, "undoped_with_rigid_bands": {"fermi_level_above_the_conduction_edge_eV": 0.352, "optical_mass_in_electron_masses": 0.421, "unscreened_plasma_energy_eV": 1.58, "states_at_the_fermi_level_per_eV_cm3": 3.8e+21}, "rigid_bands'_change_with_spin_orbit_coupling": {"fermi_level's_depth_eV": 0.0, "optical_mass_percent": 0}}, "band_at_the_fermi_surface": {"slope_over_the_undoped_band's": 0.95, "at_each_pair_of_k_points": [0.94, 0.96], "with_only_the_seven_nearest_put_down_to_the_array": 0.95, "with_the_array's_own_slowing": 0.92, "weight_kept_percent": 92, "on_the_dopant_percent": 6.1, "mostly_in_its_shell": "p", "on_the_replaced_atom_when_undoped_percent": 1.6}}, "TASK, a meta-GGA made for band gaps": {"k_mesh": "6×6×6, shifted off Γ", "spin": "It was run without spin.", "outcome": "Each dopant gives 1 free electron to the host's conduction band, or 7.6×10²⁰ cm⁻³.", "undoped_gap_eV": 2.491, "gap_change_eV": -0.066, "conduction_edge": {"shift_eV": -0.098, "weight_kept_percent": 98, "on_the_dopant_percent": 4.2}, "valence_edge": {"shift_eV": -0.031, "weight_kept_percent": 99, "on_the_dopant_percent": 0.3}, "free_electrons": {"with_the_dopant": {"fermi_level_above_the_conduction_edge_eV": 0.341, "fermi_level_above_the_valence_edge_eV": 2.767, "optical_mass_in_electron_masses": 0.424, "unscreened_plasma_energy_eV": 1.57}, "undoped_in_a_uniform_background": {"gap_change_eV": -0.049, "fermi_level_above_the_conduction_edge_eV": 0.376, "optical_mass_in_electron_masses": 0.399, "unscreened_plasma_energy_eV": 1.62}, "undoped_with_rigid_bands": {"fermi_level_above_the_conduction_edge_eV": 0.37, "optical_mass_in_electron_masses": 0.404, "unscreened_plasma_energy_eV": 1.61, "states_at_the_fermi_level_per_eV_cm3": 3.5e+21}}, "band_at_the_fermi_surface": {"slope_over_the_undoped_band's": 0.95, "at_each_pair_of_k_points": [0.94, 0.96], "with_only_the_seven_nearest_put_down_to_the_array": 0.95, "with_the_array's_own_slowing": 0.92, "weight_kept_percent": 91, "on_the_dopant_percent": 6.8, "mostly_in_its_shell": "p", "on_the_replaced_atom_when_undoped_percent": 1.5}}, "LAK, a meta-GGA made for gaps and bonding": {"k_mesh": "6×6×6, shifted off Γ", "spin": "It was run without spin.", "outcome": "Each dopant gives 1 free electron to the host's conduction band, or 7.6×10²⁰ cm⁻³.", "undoped_gap_eV": 2.399, "gap_change_eV": -0.03, "conduction_edge": {"shift_eV": -0.064, "weight_kept_percent": 97, "on_the_dopant_percent": 4.5}, "valence_edge": {"shift_eV": -0.034, "weight_kept_percent": 99, "on_the_dopant_percent": 0.3}, "free_electrons": {"with_the_dopant": {"fermi_level_above_the_conduction_edge_eV": 0.289, "fermi_level_above_the_valence_edge_eV": 2.658, "optical_mass_in_electron_masses": 0.478, "unscreened_plasma_energy_eV": 1.48}, "undoped_in_a_uniform_background": {"gap_change_eV": -0.004, "fermi_level_above_the_conduction_edge_eV": 0.324, "optical_mass_in_electron_masses": 0.449, "unscreened_plasma_energy_eV": 1.53}, "undoped_with_rigid_bands": {"fermi_level_above_the_conduction_edge_eV": 0.324, "optical_mass_in_electron_masses": 0.449, "unscreened_plasma_energy_eV": 1.53, "states_at_the_fermi_level_per_eV_cm3": 4.1e+21}}, "band_at_the_fermi_surface": {"slope_over_the_undoped_band's": 0.94, "at_each_pair_of_k_points": [0.93, 0.95], "with_only_the_seven_nearest_put_down_to_the_array": 0.94, "with_the_array's_own_slowing": 0.9, "weight_kept_percent": 89, "on_the_dopant_percent": 7.1, "mostly_in_its_shell": "p", "on_the_replaced_atom_when_undoped_percent": 1.7}}, "agreement": "The methods agree on the number of free carriers. At the undoped lattice the gap narrows in HSE06, r²SCAN, TASK and LAK. Against the rigid bands', the optical mass changes by no more than 8% in HSE06, r²SCAN, TASK and LAK."}, "run_times": ["PBEsol relaxation of a doped cell in VASP, 6 runs (64 atoms): 160 to 307 s each on 8 vCPUs (AMD EPYC, Intel Xeon).", "r²SCAN relaxation of a doped cell in VASP (64 atoms): 355 s on 16 vCPUs (Intel Xeon).", "r²SCAN relaxation of a doped cell in VASP (64 atoms): 926 s on 32 vCPUs (AMD EPYC).", "r²SCAN bands of the doped cell in VASP (64 atoms): 577 s on 16 vCPUs (AMD EPYC).", "r²SCAN stress of the doped cell in VASP (64 atoms): 578 s on 16 vCPUs (AMD EPYC).", "r²SCAN stress of the undoped cell in VASP (64 atoms): 581 s on 16 vCPUs (Intel Xeon).", "r²SCAN bands of the undoped cell in VASP (64 atoms): 562 s on 16 vCPUs (AMD EPYC).", "r²SCAN bands of the undoped cell with carriers in a uniform background in VASP (64 atoms): 430 s on 16 vCPUs (AMD EPYC).", "TASK bands of the doped cell in VASP (64 atoms): 570 s on 16 vCPUs (Intel Xeon).", "TASK bands of the undoped cell in VASP (64 atoms): 509 s on 16 vCPUs (AMD EPYC).", "TASK bands of the undoped cell with carriers in a uniform background in VASP (64 atoms): 558 s on 16 vCPUs (Intel Xeon).", "LAK bands of the doped cell in VASP (64 atoms): 381 s on 16 vCPUs (Intel Xeon).", "LAK bands of the undoped cell in VASP (64 atoms): 370 s on 16 vCPUs (Intel Xeon).", "LAK bands of the undoped cell with carriers in a uniform background in VASP (64 atoms): 535 s on 16 vCPUs (AMD EPYC).", "HSE06 bands of the doped cell in VASP (64 atoms): 709 s on 32 vCPUs (AMD EPYC).", "HSE06 bands of the undoped cell in VASP (64 atoms): 871 s on 32 vCPUs (AMD EPYC).", "HSE06 bands of the undoped cell with carriers in a uniform background in VASP (64 atoms): 899 s on 32 vCPUs (AMD EPYC)."]}